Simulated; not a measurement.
{"material": "amorphous LaAlO₃", "defect": "N in place of O", "method": "These results are calculated by density functional theory, in the hybrid HSE06 unless a key names another functional. The film is modelled by 6 periodic cells, with no surface, which were chosen from 8 for a low energy and a wide gap. First the learned potential PET-MAD-S 1.6 quenched them from the melt at about 60 K/ps, with springs to keep hot anions from pairing. r²SCAN then aged each by keeping whichever of over 100 local disturbances lowered it, and r²SCAN+rVV10 relaxed it to zero stress. Plain r²SCAN then relaxed its atoms once more. Each site is a random O atom of a cell. The film only relaxes about the defect, and isn't melted or annealed with it, so an impurity that was there during growth may be bonded otherwise. Our plane-wave PAW DFT code relaxed each charge at fixed volume and spin, first in r²SCAN (500 eV) from distorted starts and from the neighbouring charges' structures, and then in HSE06 (450 eV) from the best of those, at the k-point (¼, ¼, ¼), with Γ too for the band edges. Spin–orbit coupling and zero-point motion are left out. Charged cells have Kumagai and Oba's correction, and vertical levels that of Gake et al., both in our own code, with the film's dielectric constants from perturbation theory in r²SCAN, at Γ in one to three of its cells.", "known_error": "In our tests, mostly on vacancies, H and main-group guests in oxides and nitrides, a site's thermodynamic level in HSE06 moved by 0.05 eV in VASP at the same structures (root mean square), by 0.2 in a cell four times as large, and by 0.2 with 60% more starts, which moved a mean of six sites by 0.1. Most hardly moved, and a few by 1 eV or more. Those starts moved HSE06's vertical levels by 0.4 eV, and formation energies in both HSE06 and r²SCAN by 0.2, apart from two sites in Si₃N₄. Where we compared them, HSE06's gaps of such cells lay from about 1.5 eV under measured ones (SiO₂ and AlN) to about 1 over (Nb₂O₅), so whether a level near an edge is in a real film's gap isn't settled.", "check_against_measurements": "In HSE06, eleven vertical levels in amorphous oxides were 0.9 eV from measured absorption, photoemission and detrapping energies (root mean square), which misses our bar of 0.6, though an absorption also has the attraction that these leave out. The error in a change was 1.2 eV, against 2.1 for predicting none. HSE06's thermodynamic levels in two silicate glasses failed against redox potentials in melts: under 80% of pairs were in order, and changes were worse than predicting none. A melt compensates each charge and these cells don't, and the errors follow the defect's charge, by about 1 eV for each unit.", "definitions": "A level is the Fermi level at which two relaxed charges are equal in energy, whatever barrier lies between them. A vertical level keeps the atoms of its first charge, and has no attraction between electron and hole. Each method's edges are its own highest filled and lowest empty levels of the same cell with nothing added. They can be tail states, and they and the film's own traps can lie on the miscoordinated atoms that a fast quench leaves. U is the level at which a charge gains an electron less that at which it loses one. It is given only at sites where every carrier is on or beside the defect, so its mean needn't be the difference of the mean levels. A carrier counts as spread if under about half of it lies in a sphere of 15 atoms' volume. So small a cell can't hold a shallow, hydrogen-like state. A state with no unpaired electron is spin-restricted. Each method has its own state of each charge, which is the lowest that it found, except that one with a spread carrier has to be 0.7 eV lower to count, and one with a carrier trapped elsewhere 0.5 eV. Charges that weren't tried can be lower, as the film itself can trap further carriers. A bond is any contact within 0.45 Å of the covalent radii's sum that no third atom bridges at over 80°. Formation energies have the Fermi level at the method's own valence edge, and exchange atoms with N₂ molecules and O₂ molecules. They leave out what the glass itself gained, where undoing the defect shows a gain. An atom's spin or share is that in its Voronoi cell.", "charges_tried": ["+1", "0", "−1"], "site": "2 of 6", "place_angstrom": [3.37, 7.13, 9.54], "bonds_of_the_O_that_was_there_in_r2scan": "Al at 1.75, La at 2.48, La at 2.49, La at 2.88 Å", "the_host_cells_atoms_by_number_of_bonds_in_r2scan": {"Al": {"4": 21}, "La": {"6": 4, "7": 9, "8": 5, "9": 3}, "O": {"3": 17, "4": 43, "5": 3}}, "structure_before_relaxing_made_from_the_r2scan_host": {"lattice_angstrom": [[11.411, -0.065, 0.473], [-0.072, 11.292, -0.058], [0.481, -0.054, 11.593]], "positions_angstrom": {"Al1": [11.92, 5.52, 1.99], "Al2": [7.65, 8.76, 8.84], "Al3": [3.62, 9.73, 10.02], "Al4": [2.26, 4.85, 5.57], "Al5": [9.8, 1.09, 1.59], "Al6": [4.79, 3.87, 7.69], "Al7": [2.15, 7.43, 3.64], "Al8": [1.24, 0.4, 2.74], "Al9": [10.94, 6.61, 10.83], "Al10": [7.54, 11.59, 9.66], "Al11": [1.24, 2.41, 1.08], "Al12": [5.51, 10.56, 7.52], "Al13": [8.91, 5.59, 6.35], "Al14": [5.72, 2.47, 2.83], "Al15": [5.04, 7.95, 3.65], "Al16": [11.21, 4.38, 7.81], "Al17": [11.03, 9.11, 3.89], "Al18": [5.98, 10.92, 4.45], "Al19": [9.51, 6.64, 3.52], "Al20": [9.07, 0.08, 4.43], "Al21": [2.03, 7.95, 8.75], "La22": [8.03, 2.12, 7.08], "La23": [11.22, 7.58, 7.05], "La24": [10.89, 3.4, 4.6], "La25": [10.33, 2.48, 10.2], "La26": [11.61, 0.79, 6.89], "La27": [2.59, 9.81, 5.88], "La28": [4.68, 11.22, 0.88], "La29": [6.4, 4.93, 4.74], "La30": [2.49, 4.85, 9.91], "La31": [4.94, 7.1, 7.62], "La32": [2.52, 1.21, 9.29], "La33": [8.25, 9.52, 1.08], "La34": [7.91, 5.55, 9.33], "La35": [8.18, 4.66, 1.39], "La36": [7.71, 8.44, 5.52], "La37": [4.89, 7.22, 0.02], "La38": [5.85, 3.12, 10.69], "La39": [0.9, 8.65, 0.45], "La40": [3.65, 1.87, 5.25], "La41": [10.57, 10.08, 9.61], "La42": [3.56, 4.71, 2.23], "O43": [9.11, 0.75, 8.87], "O44": [8.82, 0.12, 2.7], "O45": [9.65, 6.81, 5.29], "O46": [10.56, 2.89, 7.22], "O47": [4.68, 3.48, 3.88], "O48": [9.83, 9.89, 4.88], "O49": [9.22, 5.48, -0.69], "O50": [0.68, 5.33, 6.11], "O51": [7.92, 3.22, 9.22], "O52": [4.08, 0.08, 10.56], "O53": [10.43, 5.29, 2.9], "O54": [11.34, 1.49, 2.53], "O55": [7.36, 6.26, 6.75], "O56": [5.52, 7.23, 5.2], "O57": [8.68, 4.12, 5.49], "O58": [3.75, 9.01, 11.64], "O59": [9.81, 11.26, 0.18], "O60": [1.78, 3.25, 4.93], "O61": [10.53, 8.25, 11.41], "O62": [6.6, 7.56, 9.55], "O63": [9.93, 1.41, 5.13], "O64": [9.84, 5.5, 7.81], "O65": [6.07, 9.25, 0.84], "O66": [1.69, 0.32, 4.42], "O67": [11.75, 6.11, 0.35], "O68": [5.41, 0.83, 3.42], "O69": [0.8, 8.3, 4.4], "O70": [10.1, 8.11, 2.78], "O71": [1.58, 6.9, 2.04], "O72": [3.97, 3.02, 9.0], "O73": [4.21, 9.69, 8.34], "O74": [4.88, 10.88, 5.86], "O75": [2.4, 1.2, 1.7], "O76": [0.5, 7.11, 8.93], "O77": [2.4, 7.83, 7.04], "O78": [4.92, 2.62, 1.3], "O79": [9.18, 8.35, 8.1], "O80": [8.06, 9.93, 10.06], "O81": [2.54, 0.83, 6.97], "O82": [7.84, 6.34, 3.25], "O83": [6.92, 0.94, 11.19], "O84": [3.41, 8.65, 3.8], "O85": [6.45, 0.52, 8.38], "O86": [5.79, 3.03, 6.52], "O87": [11.96, 4.01, 9.31], "O88": [1.6, 2.62, 10.98], "O89": [6.64, 9.19, 7.42], "O90": [9.86, 2.6, 12.53], "O91": [7.56, -0.02, 5.32], "O92": [5.54, 5.1, 8.67], "O93": [6.94, 5.09, 11.51], "O94": [2.67, 5.9, 4.26], "O95": [6.22, 9.33, 3.75], "O96": [4.9, 6.7, 2.41], "O97": [0.39, 9.89, 7.0], "O98": [1.85, 9.47, 9.71], "O99": [3.58, 5.05, -0.03], "O100": [11.72, 0.84, 9.28], "O101": [1.25, 4.02, 1.84], "O102": [11.96, 10.05, 2.72], "O103": [3.56, 4.73, 6.75], "O104": [7.18, 3.36, 3.02], "N105": [3.37, 7.13, 9.54]}}, "gap_in_hse06_ev": 5.29, "gap_in_r2scan_ev": 4.23, "levels": [{"charges": "+1/0", "above_valence_edge_in_hse06_ev": 2.31, "below_conduction_edge_in_hse06_ev": 2.98, "above_valence_edge_in_r2scan_ev": 1.38}, {"charges": "0/−1", "above_valence_edge_in_hse06_ev": 1.9, "below_conduction_edge_in_hse06_ev": 3.4, "above_valence_edge_in_r2scan_ev": 1.22}, {"charges": "+1/−1", "above_valence_edge_in_hse06_ev": 2.11, "below_conduction_edge_in_hse06_ev": 3.19, "above_valence_edge_in_r2scan_ev": 1.3}], "vertical_levels": [{"from_charge": "0", "to_charge": "−1", "above_valence_edge_in_hse06_ev": 3.23, "below_conduction_edge_in_hse06_ev": 2.06}, {"from_charge": "−1", "to_charge": "0", "above_valence_edge_in_hse06_ev": 0.67, "below_conduction_edge_in_hse06_ev": 4.62}], "u_by_charge_in_hse06_ev": {"0": -0.41}, "states_in_hse06": [{"charge": "+1", "unpaired_electrons": 0, "carriers": "on or beside the defect", "lowest_of_the_charges_tried_at_fermi_levels": "below 2.11 eV", "formation_energy_in_hse06_ev": 3.04, "formation_energy_in_r2scan_ev": 3.84, "correction_included_in_hse06_ev": 0.09, "bonds_of_the_added_N": "O at 1.53, Al at 1.89, Al at 2.00, La at 2.63, La at 2.94 Å", "new_bonds_between_anions": ["O58–N105 at 1.53 Å"], "unpaired_electrons_tried_in_either_method": [0, 2], "starts": {"HSE06": 1, "r²SCAN": 15}, "largest_force_ev_per_angstrom": 0.029, "relaxed_positions_of_atoms_that_moved_over_0.15_angstrom": {"Al3": [3.46, 9.48, 9.9], "Al5": [9.89, 0.93, 1.56], "Al9": [10.9, 6.45, 10.79], "Al21": [1.86, 7.93, 8.76], "La28": [4.74, 11.36, 0.9], "La30": [2.52, 4.7, 9.99], "La32": [2.6, 1.01, 9.32], "La35": [8.27, 4.53, 1.38], "La37": [5.06, 7.1, 0.08], "La39": [0.54, 8.7, 0.42], "O49": [9.28, 5.22, -0.78], "O52": [3.78, -0.42, 10.94], "O58": [3.38, 8.09, 11.12], "O59": [9.98, 10.9, 0.33], "O61": [10.31, 8.03, 11.41], "O73": [3.99, 10.06, 8.3], "O75": [2.47, 1.27, 1.84], "O79": [9.06, 8.45, 7.95], "O82": [7.85, 6.28, 3.1], "O83": [6.79, 0.98, 11.07], "O88": [1.83, 2.58, 11.0], "O89": [6.45, 9.16, 7.49], "O90": [9.88, 2.39, 12.4], "O98": [1.63, 9.45, 9.7], "N105": [3.43, 7.49, 9.71]}}, {"charge": "0", "unpaired_electrons": 1, "carriers": "on or beside the defect", "formation_energy_in_hse06_ev": 5.35, "formation_energy_in_r2scan_ev": 5.22, "bonds_of_the_added_N": "Al at 1.87, Al at 2.09, La at 2.55, La at 2.79, La at 2.86 Å", "atoms_with_most_spin": [{"atom": "N105", "spin": 0.79}, {"atom": "O58", "spin": 0.12, "from_the_added_atom_angstrom": 2.5, "bonds": "Al at 1.83, La at 2.36, La at 2.45, La at 2.79 Å"}], "unpaired_electrons_tried_in_either_method": [1], "starts": {"HSE06": 1, "r²SCAN": 13}, "largest_force_ev_per_angstrom": 0.028, "relaxed_positions_of_atoms_that_moved_over_0.15_angstrom": {"Al3": [3.64, 9.51, 9.95], "La32": [2.6, 1.07, 9.29], "O52": [4.14, -0.13, 10.51], "O73": [4.11, 9.79, 8.19], "N105": [3.49, 7.44, 9.64]}}, {"charge": "−1", "unpaired_electrons": 0, "lowest_of_the_charges_tried_at_fermi_levels": "above 2.11 eV", "formation_energy_in_hse06_ev": 7.25, "formation_energy_in_r2scan_ev": 6.44, "correction_included_in_hse06_ev": 0.1, "bonds_of_the_added_N": "Al at 1.82, Al at 2.09, La at 2.48, La at 2.62, La at 2.67 Å", "unpaired_electrons_tried_in_either_method": [0], "starts": {"HSE06": 1, "r²SCAN": 8}, "largest_force_ev_per_angstrom": 0.044, "relaxed_positions_of_atoms_that_moved_over_0.15_angstrom": {"Al3": [3.65, 9.46, 9.96], "La25": [10.49, 2.44, 10.25], "La32": [2.62, 1.08, 9.33], "O52": [4.21, -0.14, 10.42], "O58": [3.73, 9.09, 11.79], "O73": [4.15, 9.72, 8.17], "N105": [3.48, 7.4, 9.68]}}]}